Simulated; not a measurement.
{"material": "amorphous La₁O₀.₉₁N₀.₃₉ on GaN", "family": "amorphous insulators on GaN and silicon carbide", "design": {"channel": "GaN", "host": "La", "guest": null, "share": 0.3, "nitrogen": 0.3}, "what": "one cell of amorphous La₁O₀.₉₁N₀.₃₉", "formula": "La40N16O36", "method": "Quenched from the melt with the learned potential PET-MAD, which also gave the vibrations, and relaxed with its cell in r²SCAN (our DFT code). The gap with vibrations is from one snapshot, so its difference from the gap at rest is noisy. A gap is at Γ. It passes over one filled level for every 20 anions, and up to as many empty ones that are spread over fewer than ten atoms. The optical permittivity is from r²SCAN in VASP.", "check_against_measurements": {"summary": "Barriers for holes were compared with 18 photoemission values from three groups, mostly of simple oxides on GaN. A change of insulator within one group's values was 0.63 eV off, against 1.03 eV for predicting no change, but among the metal oxides alone it was hardly better than predicting no change. Barriers for electrons failed the same check (1.6 eV off, no better than no change), and oxynitrides, the interface's own dipole and the other properties are unchecked.", "properties": {"barrier for holes": {"bar": "missed, with an error in a change of 0.63 eV, where 0.5 was allowed and predicting no change gives 1.03", "least_change_taken_as_resolved": "0.65 eV"}}, "failed": {"barrier for electrons": "an error in a change of 1.63 eV, against a bar of 0.50 and 1.60 for predicting no change"}}, "known_limit": "Against 12 measured cases on GaN and SiC, ten of this method's conduction edges were within about 0.8 eV, as often high as low. MgO's was about 3 eV too low, and that of an oxide of Al and Ti 1.5 eV too high. So a change in the barrier for electrons between insulators was no better than predicting none.", "caveats": ["By our own rule, a cell is partly crystallised if its cations' strongest Bragg peak is over half a perfect crystal's. Glassy ones have 0.15 to 0.4 of it, and some lie between.", "The hybrid's gaps of these glasses can miss those of real films by about 2 eV either way. Silica's is 9.9 eV against a measured 8.9 (Afanas'ev and Stesmans, 2000), and MgO's barriers on GaN are 2.3 eV for holes and 0.1 for electrons, against a measured 1.2 and 2.8 (Supardan and colleagues, 2019)."], "quench_ps": 14.1, "partly_crystallised": true, "density_g_cm3": 5.853, "optical_permittivity_zz": 4.943, "gap_ev": {"r2scan": 2.142, "hse06": 2.846, "dielectric_dependent_pbe0": 3.236, "dielectric_dependent_pbe0_with_vibrations": 3.095}, "cations": {"La": {"anions_around": 5.65, "median_bond_angstrom": 2.449}}, "largest_force_left_ev_angstrom": 0.031, "structure_from_learned_potential": {"lattice_angstrom": [[12.178, 0.0, 0.0], [0.0, 12.178, 0.0], [0.0, 0.0, 12.178]], "sites_fractional": [["La", 0.7241, 0.8574, 0.1139], ["O", 0.7362, 0.8929, 0.8018], ["O", 0.5436, 0.2117, 0.8079], ["La", 0.7324, 0.4922, 0.1494], ["La", 0.6699, 0.3484, 0.893], ["O", 0.2627, 0.5815, 0.7996], ["La", 0.677, 0.7691, 0.6363], ["N", 0.5845, 0.2536, 0.5139], ["O", 0.6229, 0.3286, 0.2676], ["N", 0.798, 0.6543, 0.0616], ["La", 0.6495, 0.0517, 0.8736], ["La", 0.6877, 0.0857, 0.4748], ["La", 0.1947, 0.5087, 0.2039], ["O", 0.2288, 0.0164, 0.6306], ["La", 0.9241, 0.8952, 0.8445], ["La", 0.9864, 0.0165, 0.1942], ["N", 0.5822, 0.5076, 0.0005], ["La", 0.4461, 0.2739, 0.6461], ["La", 0.2041, 0.2374, 0.1888], ["O", 0.2958, 0.2613, 0.795], ["O", 0.7791, 0.173, 0.8866], ["La", 0.9669, 0.5306, 0.4031], ["N", 0.0957, 0.3896, 0.3312], ["O", 0.3286, 0.7514, 0.5448], ["O", 0.8005, 0.536, 0.322], ["N", 0.0325, 0.3434, 0.8477], ["O", 0.3283, 0.2149, 0.4985], ["La", 0.2097, 0.4129, 0.8836], ["La", 0.435, 0.8494, 0.8825], ["La", 0.4662, 0.996, 0.1728], ["La", 0.9332, 0.5102, 0.9303], ["La", 0.4283, 0.5551, 0.3935], ["N", 0.8543, 0.3592, 0.4807], ["O", 0.0454, 0.0434, 0.8513], ["La", 0.6715, 0.6471, 0.8996], ["O", 0.1243, 0.8562, 0.122], ["O", 0.2468, 0.8457, 0.8194], ["La", 0.4791, 0.6827, 0.1337], ["La", 0.9519, 0.2077, 0.9773], ["La", 0.1907, 0.9771, 0.9825], ["O", 0.615, 0.9227, 0.5451], ["O", 0.3821, 0.4497, 0.5801], ["N", 0.8318, 0.7076, 0.5198], ["La", 0.187, 0.6969, 0.9297], ["O", 0.8981, 0.9083, 0.0398], ["O", 0.0413, 0.5048, 0.5855], ["N", 0.1168, 0.1261, 0.0676], ["O", 0.5337, 0.7127, 0.7637], ["O", 0.1194, 0.8823, 0.445], ["La", 0.1816, 0.8403, 0.6391], ["La", 0.9392, 0.3557, 0.657], ["La", 0.9386, 0.6472, 0.6765], ["O", 0.5801, 0.7922, 0.0002], ["O", 0.1092, 0.547, 0.0268], ["N", 0.5671, 0.5603, 0.2613], ["O", 0.2949, 0.3688, 0.0531], ["O", 0.8202, 0.3767, 0.0113], ["La", 0.2081, 0.7952, 0.2895], ["La", 0.9281, 0.8712, 0.4607], ["La", 0.6831, 0.4107, 0.4419], ["La", 0.4037, 0.2009, 0.9541], ["La", 0.4006, 0.6205, 0.6648], ["O", 0.6428, 0.0218, 0.0614], ["N", 0.8111, 0.537, 0.7804], ["N", 0.5605, 0.6813, 0.4967], ["O", 0.0689, 0.6484, 0.2735], ["O", 0.5745, 0.2643, 0.0337], ["N", 0.3926, 0.0168, 0.9708], ["N", 0.3238, 0.6466, 0.2595], ["O", 0.988, 0.8408, 0.6575], ["N", 0.8912, 0.1746, 0.1797], ["La", 0.9577, 0.2289, 0.3803], ["La", 0.4662, 0.2282, 0.356], ["La", 0.4776, 0.3998, 0.1385], ["La", 0.4739, 0.8498, 0.439], ["N", 0.5889, 0.0783, 0.3091], ["O", 0.3413, 0.7658, 0.0188], ["O", 0.3391, 0.9445, 0.3272], ["O", 0.9989, 0.7134, 0.8713], ["N", 0.0754, 0.2419, 0.5695], ["O", 0.8712, 0.0512, 0.4275], ["La", 0.1449, 0.1552, 0.7287], ["La", 0.965, 0.7301, 0.1279], ["O", 0.3876, 0.1748, 0.1752], ["La", 0.2224, 0.0578, 0.4466], ["La", 0.2009, 0.3721, 0.4966], ["La", 0.6991, 0.1782, 0.168], ["La", 0.6997, 0.6955, 0.3536], ["O", 0.5664, 0.8196, 0.251], ["O", 0.1126, 0.1186, 0.3118], ["O", 0.3522, 0.3939, 0.3032], ["O", 0.8617, 0.8268, 0.268]]}, "structure_after_r2scan": {"lattice_angstrom": [[12.179, 0.431, 0.487], [0.431, 12.496, -0.401], [0.487, -0.401, 11.896]], "sites_fractional": [["La", 0.6992, 0.8892, 0.1506], ["O", 0.7717, 0.9016, 0.7515], ["O", 0.5743, 0.2104, 0.7804], ["La", 0.7212, 0.4933, 0.1573], ["La", 0.6797, 0.3583, 0.8815], ["O", 0.2894, 0.5671, 0.8141], ["La", 0.6732, 0.7807, 0.6406], ["N", 0.5907, 0.22, 0.4775], ["O", 0.6118, 0.3327, 0.2484], ["N", 0.7687, 0.6684, 0.1045], ["La", 0.738, 0.0931, 0.7254], ["La", 0.684, 0.0544, 0.4095], ["La", 0.1889, 0.5037, 0.2063], ["O", 0.2729, 0.0003, 0.5975], ["La", 0.9167, 0.9109, 0.8627], ["La", 0.9664, 0.0113, 0.1999], ["N", 0.5874, 0.5214, 0.0017], ["La", 0.4659, 0.273, 0.6306], ["La", 0.1647, 0.2258, 0.1842], ["O", 0.3197, 0.2509, 0.7864], ["O", 0.8209, 0.2511, 0.7678], ["La", 0.9436, 0.5201, 0.414], ["N", 0.0928, 0.3806, 0.3227], ["O", 0.3179, 0.7216, 0.55], ["O", 0.78, 0.5231, 0.3339], ["N", 0.0508, 0.3505, 0.8522], ["O", 0.3288, 0.223, 0.5064], ["La", 0.2288, 0.4088, 0.8851], ["La", 0.4415, 0.8594, 0.8928], ["La", 0.4212, 0.9826, 0.1711], ["La", 0.947, 0.4932, 0.9552], ["La", 0.4141, 0.569, 0.3998], ["N", 0.8437, 0.3733, 0.5], ["O", 0.0736, 0.0367, 0.8194], ["La", 0.685, 0.6549, 0.9209], ["O", 0.1055, 0.8501, 0.1209], ["O", 0.2656, 0.8249, 0.817], ["La", 0.4817, 0.6952, 0.1456], ["La", 0.9516, 0.1982, 0.9274], ["La", 0.1791, 0.9789, 0.9727], ["O", 0.6069, 0.9257, 0.5421], ["O", 0.4827, 0.4515, 0.5791], ["N", 0.8442, 0.7002, 0.5384], ["La", 0.1982, 0.6979, 0.9436], ["O", 0.873, 0.8998, 0.0602], ["O", 0.0445, 0.5062, 0.5836], ["N", 0.0629, 0.1185, 0.0666], ["O", 0.5487, 0.7133, 0.7828], ["O", 0.1024, 0.8919, 0.4487], ["La", 0.1874, 0.8497, 0.6414], ["La", 0.9327, 0.3679, 0.6766], ["La", 0.9485, 0.6497, 0.6957], ["O", 0.5754, 0.8315, 0.0234], ["O", 0.1274, 0.538, 0.0224], ["N", 0.5558, 0.5691, 0.2662], ["O", 0.3083, 0.3399, 0.0505], ["O", 0.8158, 0.3491, 0.0155], ["La", 0.1888, 0.786, 0.2829], ["La", 0.9175, 0.8708, 0.5012], ["La", 0.6689, 0.3977, 0.4442], ["La", 0.4293, 0.1925, 0.9311], ["La", 0.4264, 0.6201, 0.6764], ["O", 0.813, 0.0802, 0.9088], ["N", 0.8317, 0.5308, 0.8159], ["N", 0.5534, 0.6952, 0.5113], ["O", 0.0537, 0.6453, 0.2695], ["O", 0.5673, 0.2783, 0.0208], ["N", 0.361, 0.0316, 0.9818], ["N", 0.3159, 0.634, 0.2451], ["O", 0.0029, 0.8242, 0.6751], ["N", 0.819, 0.1263, 0.2791], ["La", 0.9269, 0.2015, 0.438], ["La", 0.457, 0.2323, 0.3382], ["La", 0.4705, 0.4182, 0.1334], ["La", 0.4528, 0.8526, 0.4686], ["N", 0.5762, 0.0727, 0.2208], ["O", 0.3432, 0.7892, 0.036], ["O", 0.3248, 0.9103, 0.3263], ["O", 0.0022, 0.7137, 0.9088], ["N", 0.0809, 0.2337, 0.5683], ["O", 0.8341, 0.0556, 0.5377], ["La", 0.1809, 0.1554, 0.7027], ["La", 0.9456, 0.7323, 0.1257], ["O", 0.3143, 0.1328, 0.2597], ["La", 0.2177, 0.06, 0.4225], ["La", 0.1856, 0.3665, 0.4843], ["La", 0.7052, 0.188, 0.1394], ["La", 0.697, 0.6992, 0.3604], ["O", 0.559, 0.8227, 0.2813], ["O", 0.0776, 0.1148, 0.3143], ["O", 0.3516, 0.4024, 0.3186], ["O", 0.8301, 0.8511, 0.303]]}, "run_times": ["r²SCAN and HSE06 on the channel's crystal in our DFT code (4 atoms): 11 s on 16 vCPUs (Intel Xeon).", "melt, quench and vibrations of the glass with PET-MAD, 6 runs (92 atoms): 809 to 1,671 s each on 4 vCPUs (AMD EPYC, Intel Xeon).", "r²SCAN relaxation of the glass in our DFT code, 6 runs (92 atoms): 412 to 1,314 s each on 16 vCPUs (AMD EPYC).", "levels of the glass in our DFT code, once with HSE06 and twice with dielectric-dependent PBE0, 6 runs (92 atoms): 327 to 481 s each on 16 vCPUs (AMD EPYC).", "melt and quench of the insulator on the channel with PET-MAD, 10 runs (275 atoms): 1,224 to 1,689 s each on 16 vCPUs (AMD EPYC).", "r²SCAN relaxation of the stack in our DFT code, 10 runs (365 atoms): 726 to 2,485 s each on 16 vCPUs (AMD EPYC, Intel Xeon)."]}